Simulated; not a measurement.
{"formula": "Rb3Cu2Br2Cl5", "space_group": "I4/mmm", "property": "relaxed structure and formation energy", "method": {"name": "r²SCAN+U+rVV10 (U = 3 eV on Cu)", "program": "dft", "known_error": "On oxides, oxysalts and halides of mono- and divalent Cu in our tests, each left out of the fit of its elements' energies, it missed measured formation enthalpies by 0.02 eV per atom on average. Its competing phases and elements may have used any of our builds. Put on one zero, their energies agreed within 0.13 meV per atom in nine of ten, but about one magnetic run in fifty ended in another state."}, "notes": ["A learned potential took the relaxation's first steps, and DFT finished it. No distortion of lower symmetry was looked for, except any that an order of spins or orbitals brings, so the crystal may be unstable against one.", "The hull is built from a list of measured and predicted phases of these elements, in the same method. Most of those were relaxed by a learned potential and then loosely by DFT, which in a few left the potential's cell as it was.", "The energies of the metals with a U, and of O₂, F₂ and Cl₂, each have a shift that is fitted to measured formation enthalpies.", "The states at the Fermi level are averaged over about 0.1 eV.", "A label such as Rb1 counts that element's sites, in the structure's order.", "The formation energy is relative to bcc Rb, Cu's fitted energy, solid Br₂ and Cl₂'s fitted energy.", "Our list of phases has no other structure of this formula, so none was compared.", "r²SCAN+U+rVV10 can choose the wrong magnetic order, or give one to a crystal that really has none."], "caution": "Some of these results are doubtful; see the notes after them.", "values": {"formation_energy_eV_per_atom": -1.423, "energy_above_hull_meV_per_atom": 32, "band_gap_eV": 0.0, "states_at_fermi_level_per_eV_per_atom": 0.15, "unenhanced_sommerfeld_coefficient_mJ_per_K2_per_mol_of_atoms": 0.35, "density_g_per_cm3": 3.83, "volume_Å3_per_atom": 26.03, "magnetic_order": "antiferromagnetic", "kind_of_order_is_decided_in_this_method": true, "net_moment_μB_per_formula_unit": 0.0, "dimensions_of_bonding": 3, "is_polar": false, "nearest_neighbours_Å": {"Cu–Cl": 2.37, "Cu–Br": 2.48, "Rb–Cl": 3.29}, "neighbours": {"Rb1": "12 Cl (8 at 3.38 and 4 at 3.50 Å) [RbCl₁₂ cuboctahedron]", "Rb2": "4 Cl at 3.29 Å and 5 Br (1 at 3.44 and 4 at 3.52 Å)", "Cu": "5 Cl (1 at 2.37 and 4 at 2.47 Å) and 1 Br at 2.48 Å [CuCl₅Br octahedron]", "Br": "1 Cu at 2.48 Å and 5 Rb (1 at 3.44 and 4 at 3.52 Å)", "Cl1": "2 Cu at 2.37 Å (180° apart) and 4 Rb at 3.50 Å", "Cl2": "2 Cu at 2.47 Å (177° apart) and 4 Rb (2 at 3.29 and 2 at 3.38 Å)"}, "lowest_mixture_of_other_formulas": [{"formula": "Rb2CuBr2Cl2", "space_group": "Cmce", "share_of_atoms": 0.583, "formation_energy_eV_per_atom": -1.506, "structure_is_from": "the Materials Project"}, {"formula": "RbCuCl3", "space_group": "I4/mcm", "share_of_atoms": 0.417, "formation_energy_eV_per_atom": -1.385, "structure_is_from": "the Materials Project"}], "energy_above_that_mixture_meV_per_atom": 32}, "structure": {"cell": {"a": 4.947, "c": 25.52}, "sites": [["Rb", "2a", 0, 0, 0], ["Rb", "4e", 0, 0, 0.1754], ["Cu", "4e", 0, 0, 0.4073], ["Br", "4e", 0, 0, 0.31], ["Cl", "2b", 0, 0, 0.5], ["Cl", "8g", 0, 0.5, 0.0904]], "relaxed_in": "r²SCAN+U+rVV10 (U = 3 eV on Cu)", "before_relaxation": {"source": "a calculated one from the Alexandria database", "space_group": "I4/mmm", "cell": {"a": 4.99, "c": 26.436}, "sites": [["Rb", "2a", 0, 0, 0], ["Rb", "4e", 0, 0, 0.1759], ["Cu", "4e", 0, 0, 0.4088], ["Br", "4e", 0, 0, 0.312], ["Cl", "2b", 0, 0, 0.5], ["Cl", "8g", 0, 0.5, 0.0896]]}}, "notes_on_the_results": {"notes": ["Through its 1 Br and 5 Cl, Cu shares corners with 5 Cu (Cu–Cl–Cu 177 to 180°). That count leaves out Rb.", "Occupations of the d shells' natural orbitals, out of 1 for each spin, with U = 3 eV on Cu: Cu, majority 1.00 × 3, 0.99, 0.98 and minority 1.00 × 3, 0.90, 0.67.", "The electrons with a U may settle in several states, and this is the lowest that a search found in this cell.", "Its electrons could fill whole bands, but these overlap the next by at least 1.31 eV.", "The crystal comes out as a metal with its U, which suits insulators: a U favours moments, and an order of charges or orbitals that would open a gap can be missed."]}, "run_times": {"relaxation_and_ground_state": ["The learned potential PET-MAD, first guess at the structure, which DFT may not use (12 atoms): 12 s on 4 vCPUs (AMD EPYC).", "r²SCAN+U+rVV10 single point, 9 runs (12 atoms): from 11 s (72 k-points, light settings) to 36 s (49 k-points, spin-polarised) on 4 vCPUs (Intel Xeon), summing to 4.1 min.", "r²SCAN+U+rVV10 single point, 8 runs (spin-polarised): from 10 s to 25 s (both of those: 24 atoms, 36 k-points, light settings) on 16 vCPUs (Intel Xeon), summing to 2.1 min.", "r²SCAN+U+rVV10 relaxation, 6 runs (12 atoms, 128 k-points, spin-polarised): from 13 s (2 steps) to 43 s (6 steps) on 16 vCPUs (Intel Xeon), summing to 2.4 min.", "r²SCAN+U+rVV10 relaxation (12 atoms, 128 k-points, spin-polarised, 6 steps): 7.7 min on 16 vCPUs (Intel Xeon).", "r²SCAN+U+rVV10 single point, 2 runs (12 atoms, 288 k-points, spin-polarised): 2.5 to 3.4 min each on 16 vCPUs (Intel Xeon).", "r²SCAN+U+rVV10 search for the lowest filling of the orbitals, 2 runs (12 atoms, 9 k-points, spin-polarised, light settings): 2.1 to 2.3 min each on 4 vCPUs (Intel Xeon).", "r²SCAN+U+rVV10 single point with band energies (12 atoms, 288 k-points, bands at 91 k-points, spin-polarised): 57 s on 16 vCPUs (Intel Xeon).", "Together these used 5.7 vCPU-hours."]}}